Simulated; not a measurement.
{"formula": "Ta4VW5", "space_group": "P4/mmm", "property": "plasma frequency and Fermi velocity", "method": {"name": "r²SCAN", "program": "The DFT code and BoltzTraP2 26.3.1", "known_error": "In our tests on 28 metals, its plasma frequencies missed the measured ones by 13% in the median and were mostly too high, most of all in the magnets Fe and FeSn, at 1.7 and 2.6 times the measured."}, "notes": ["BoltzTraP2 interpolated the bands from 1995 irreducible k-points. The sums over the Fermi surface are at 300 K, without spin–orbit coupling. The plasma frequency is Drude's, unscreened. All electrons are taken to have one mean free path λ, which isn't calculated. Correlations that make electrons heavier are left out."], "values": {"plasma_frequency_eV": 7.19, "rms_fermi_velocity_1e5_m_per_s": 6.29, "resistivity_times_mean_free_path_1e-16_ohm_m2": 6.93, "lowest_plasma_frequency_eV": 6.37, "highest_plasma_frequency_eV": 7.57, "resistivity_times_mean_free_path_along_best_axis_1e-16_ohm_m2": 6.2, "resistivity_times_mean_free_path_along_worst_axis_1e-16_ohm_m2": 9.07}, "structure": {"cell": {"a": 3.197, "c": 16.006}, "sites": [["Ta", "2g", 0, 0, 0.1953], ["Ta", "2g", 0, 0, 0.3983], ["V", "1a", 0, 0, 0], ["W", "1d", 0.5, 0.5, 0.5], ["W", "2h", 0.5, 0.5, 0.0929], ["W", "2h", 0.5, 0.5, 0.2963]], "relaxed_in": "r²SCAN", "starting_structure": "a calculated one from the Alexandria database"}, "ground_state": {"method": "r²SCAN", "program": "dft", "energy_above_hull_meV_per_atom": 50, "magnetic_order": "none"}, "notes_on_the_results": {"notes": ["The plasma frequency is 7.57 eV in the ab plane and 6.37 along c, with a root mean square of 7.19. On their own k-mesh, these sums have 0.82 states per eV and atom at the Fermi level.", "The resistivity times λ is 6.20 × 10⁻¹⁶ Ω m² in the ab plane and 9.07 along c, with a harmonic mean of 6.93."]}, "run_times": {"this_property": ["r²SCAN single point with band energies (10 atoms, 288 k-points, bands at 57 k-points): 20 s on 4 vCPUs (AMD EPYC).", "r²SCAN single point with band energies, 9 runs (10 atoms, 288 k-points): from 8 s (bands at 144 k-points) to 24 s (bands at 997 k-points) on 16 vCPUs (AMD EPYC), summing to 2.8 min.", "BoltzTraP2, band interpolation and Boltzmann transport, 5 runs (10 atoms, 15 bands): from 20 s (57 irreducible k-points) to 65 s (1,995 irreducible k-points) on 4 vCPUs (AMD EPYC), summing to 2.8 min.", "Together these used 57 vCPU-minutes."]}}